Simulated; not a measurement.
{"formula": "MgNi2Si2", "space_group": "I4/mmm", "property": "electric field gradients and quadrupole couplings", "method": {"name": "r²SCAN", "program": "our DFT code", "known_error": "In our tests on 74 crystals, 83 quadrupole couplings of various elements lay typically 10% from the measured ones, and within 25% four times in five, though small ones can be far off."}, "notes": ["The gradients are for atoms at rest. Vzz is the tensor's principal value of largest size. A coupling is the size of eQVzz/h, for the isotope's tabulated quadrupole moment Q (Stone, IAEA, INDC(NDS)-0833, 2021).", "The gradient at Ni is less sure than the known error says. In our repeats of gradients over 0.3 × 10²¹ V/m² that passed our other checks, our DFT code's and VASP's sizes differed by over a quarter at 17 of 48 sites of Ni and 12 of 44 of Ir, against 4% of all others."], "caution": "Some of these results are doubtful; see the notes after them.", "structure": {"cell": {"a": 3.812, "c": 9.521}, "sites": [["Mg", "2a", 0, 0, 0], ["Ni", "4d", 0, 0.5, 0.25], ["Si", "4e", 0, 0, 0.378]], "relaxed_in": "r²SCAN", "starting_structure": "a calculated one from the Open Quantum Materials Database"}, "values": {"sites": {"Mg": {"Vzz_1e21_V_per_m2": -0.09, "asymmetry": 0.0, "Vzz_axis": "along c", "isotope": "25Mg", "quadrupole_coupling_size_MHz": 0.445, "highest_NQR_line_MHz": 0.133}, "Ni": {"Vzz_1e21_V_per_m2": -0.08, "asymmetry": 0.0, "isotope": "61Ni", "quadrupole_coupling_size_MHz": 0.315, "highest_NQR_line_MHz": 0.157}, "Si": {"Vzz_1e21_V_per_m2": -0.73, "asymmetry": 0.0}}}, "ground_state": {"method": "r²SCAN", "program": "our DFT code", "energy_above_hull_meV_per_atom": 52, "magnetic_order": "none"}, "notes_on_the_results": {"notes": ["At Ni and Si, a coarser mesh of k-points may change the gradient by up to a quarter, or by 0.04 × 10²¹ V/m² where it is small.", "The remaining notes are on the crystal's structure and ground state.", "Another structure of this formula, one from Alexandria in space group Cmcm, lies 6 meV per atom below the crystal."]}, "run_times": {"this_property": ["Our DFT code, r²SCAN single point with electric field gradients, 2 runs (5 atoms): 23 s (3,087 k-points) and 34 s (5,400 k-points) on 4 vCPUs (Intel Xeon)."]}}